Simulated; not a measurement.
{"formula": "Ba2Ca3Sb4", "space_group": "P2_1/c", "property": "relaxed structure and formation energy", "method": {"name": "r²SCAN+rVV10", "program": "dft", "known_error": "On compounds with a large volume per atom in our tests, it missed measured formation enthalpies by 0.06 eV per atom and volumes by 1.7% on average. Its competing phases and elements may have used one too. Put on one zero, their energies agreed within 0.13 meV per atom in nine of ten, but about one magnetic run in fifty ended in another state."}, "notes": ["A learned potential took the relaxation's first steps, and DFT finished it. No distortion of lower symmetry was looked for, except any that an order of spins or orbitals brings, so the crystal may be unstable against one.", "The values with spin–orbit coupling rest on a further run, with no atom moved. All the others leave it out.", "The hull is built from a list of measured and predicted phases of these elements, in the same method. Most of those were relaxed by a learned potential and then loosely by DFT, which in a few left the potential's cell as it was.", "A label such as Ca1 counts that element's sites, in the structure's order.", "The formation energy is relative to bcc Ba, fcc Ca and rhombohedral Sb.", "Our list of phases has no other structure of this formula, so none was compared.", "Without spin–orbit coupling, a narrow gap in r²SCAN+rVV10 of a compound of Sb, Te, Hg or Tl can be too wide as well as too narrow."], "structure": {"cell": {"a": 8.249, "b": 9.085, "c": 8.543, "beta": 108.26}, "sites": [["Ba", "4e", 0.3043, 0.1751, 0.4438], ["Ca", "2a", 0, 0, 0], ["Ca", "4e", 0.2321, 0.6434, 0.2156], ["Sb", "4e", 0.0118, 0.6487, 0.8397], ["Sb", "4e", 0.4176, 0.5378, 0.6259]], "relaxed_in": "r²SCAN+rVV10", "before_relaxation": {"source": "a guess, made by putting other elements into another crystal's structure, and relaxing or resizing it with learned potentials", "space_group": "P2_1/c", "cell": {"a": 8.351, "b": 9.107, "c": 8.56, "beta": 108.12}, "sites": [["Ba", "4e", 0.3011, 0.1753, 0.4444], ["Ca", "2a", 0, 0, 0], ["Ca", "4e", 0.2333, 0.6445, 0.2184], ["Sb", "4e", 0.011, 0.6471, 0.8419], ["Sb", "4e", 0.4177, 0.5379, 0.6261]]}}, "values": {"formation_energy_eV_per_atom": -1.267, "energy_above_hull_meV_per_atom": 0, "cohesive_energy_eV_per_atom": 3.74, "band_gap_eV": 0.73, "gap_is_direct": true, "least_direct_gap_eV": 0.73, "density_g_per_cm3": 4.82, "volume_Å3_per_atom": 33.78, "magnetic_order": "none", "formation_energy_with_spin_orbit_eV_per_atom": -1.269, "band_gap_with_spin_orbit_eV": 0.63, "least_direct_gap_with_spin_orbit_eV": 0.63, "dimensions_of_bonding": 3, "is_polar": false, "nearest_neighbours_Å": {"Sb–Sb": 2.96, "Ca–Sb": 3.03, "Ba–Sb": 3.36}, "neighbours": {"Ba": "7 Sb at 3.36 to 3.88 Å and 2 Ca at 3.87 and 4.00 Å", "Ca1": "6 Sb (2 at 3.18, 2 at 3.29 and 2 at 3.49 Å), 4 Ca (2 at 3.77 and 2 at 3.92 Å) and 2 Ba at 4.00 Å", "Ca2": "6 Sb at 3.03 to 3.49 Å, 1 Ca at 3.77 Å and 1 Ba at 3.87 Å", "Sb1": "5 Ca at 3.03 to 3.49 Å and 3 Ba (1 at 3.36, 1 at 3.65 and 1 at 3.73 Å)", "Sb2": "1 Sb at 2.96 Å, 4 Ca at 3.23 to 3.49 Å and 4 Ba (2 at 3.64, 1 at 3.69 and 1 at 3.88 Å)"}, "lowest_mixture_of_other_formulas": [{"formula": "Ca5Sb4", "space_group": "Cmce", "share_of_atoms": 0.6, "formation_energy_eV_per_atom": -1.19, "structure_is_by_analogy": true}, {"formula": "Ba5Sb4", "space_group": "Cmce", "share_of_atoms": 0.4, "formation_energy_eV_per_atom": -1.316, "structure_is_from": "the Materials Project"}], "energy_above_that_mixture_meV_per_atom": -27}, "notes_on_the_results": {"notes": ["The relaxed crystal is itself among the listed phases, one built by analogy with a form of Ba₂Ca₃Bi₄.", "No moments survive from a start with parallel spins.", "The band gap is direct, at the zone-boundary point k = (0.5, 0, 0). The valence bands are as high at Γ, to within 0.01 eV. Here k is in the reciprocal axes of the conventional cell."]}, "run_times": {"relaxation_and_ground_state": ["The learned potential PET-MAD, first guess at the structure, which DFT may not use (18 atoms): 8 s on 4 vCPUs (Intel Xeon).", "r²SCAN+rVV10 single point, 2 runs (18 atoms): 8 s (16 k-points, spin-polarised) and 14 s (60 k-points) on 16 vCPUs (AMD EPYC).", "r²SCAN+rVV10 single point (18 atoms, 3×3×3 k-mesh): 21 s on 4 vCPUs (AMD EPYC).", "r²SCAN+rVV10 relaxation (18 atoms, 36 k-points, 7 steps): 18 s on 16 vCPUs (AMD EPYC).", "r²SCAN+rVV10 single point with band energies, 3 runs (18 atoms, 40 k-points): from 11 s (bands at 10 k-points) to 34 s (bands at 86 k-points) on 16 vCPUs (AMD EPYC), summing to 58 s.", "r²SCAN+rVV10+SOC single point with band energies (18 atoms, 3×3×3 k-mesh, bands at 12 k-points): 35 s on 16 vCPUs (AMD EPYC).", "Together these used 37 vCPU-minutes."]}}